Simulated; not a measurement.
{"formula": "La4N2S3", "space_group": "Pnnm", "property": "Seebeck coefficient against doping and temperature", "of": {"carriers": "electrons"}, "method": {"name": "Boltzmann equation at a constant relaxation time, on HSE06's bands with spin–orbit coupling, as our own script fitted them to its levels and r²SCAN's", "program": "The DFT code and BoltzTraP2 26.3.1", "known_error": "In our only tests with gaps over 1 eV in r²SCAN, on three oxides and TiCoSb, whose gaps reach 2.2 eV, it fell short of all 14 measured coefficients, typically by a third. Our checks add no k-points between the lines that a note describes, so a value can occasionally be off by several times what they show, above all where many bands cross near an edge, as in a supercell."}, "notes": ["Each mass is that of one parabolic band with as many electrons and the same conductivity or Seebeck coefficient.", "The values without an axis are for grains of all orientations side by side.", "While one sign of carrier conducts, the coefficient depends on how the relaxation time changes with energy, and not on its length. The second set of values has scattering in proportion to the density of states, which in doped crystals missed measurements by more, nearly always falling short, and sometimes had the wrong sign.", "Doping only moves the Fermi level in the static crystal's bands, which is crude at 10²¹ per cm³. Phonon drag and polarons are left out, and whether the crystal can be so doped or so heated isn't calculated.", "The remaining notes are on the crystal's structure and ground state.", "The gap in r²SCAN is typically 20 to 30% too narrow, by our tests."], "structure": {"cell": {"a": 6.719, "b": 15.664, "c": 4.087}, "sites": [["La", "4g", 0.2197, 0.4349, 0], ["La", "4g", 0.2713, 0.1555, 0], ["N", "4g", 0.1271, 0.5831, 0], ["S", "2a", 0, 0, 0], ["S", "4g", 0.2892, 0.7985, 0]], "relaxed_in": "r²SCAN", "starting_structure": "a calculated one from the Materials Project"}, "values": {"net_doping_per_cm3": [1e+18, 1e+19, 1e+20, 1e+21], "seebeck_coefficient_microvolt_per_K": {"300 K": [-498, -302, -129, -29], "600 K": [-594, -397, -208, -57], "900 K": [-646, -448, -254, -81]}, "seebeck_coefficient_with_scattering_by_density_of_states_microvolt_per_K": {"300 K": [-452, -257, -86, -28], "600 K": [-542, -345, -162, -53], "900 K": [-602, -405, -216, -73]}, "seebeck_coefficient_by_axis_microvolt_per_K": {"a": {"300 K": [-498, -302, -130, -28], "600 K": [-594, -396, -208, -56], "900 K": [-645, -447, -253, -81]}, "b": {"300 K": [-484, -288, -108, null], "600 K": [-560, -362, -171, null], "900 K": [-604, -406, -212, null]}, "c": {"300 K": [-526, -331, -161, -35], "600 K": [-638, -440, -248, -66], "900 K": [-683, -485, -287, -91]}}, "conductivity_over_relaxation_time_1e18_per_ohm_m_s": {"300 K": [0.031, 0.31, 3.0, 27], "600 K": [0.03, 0.3, 2.9, 27], "900 K": [0.029, 0.29, 2.8, 27]}, "conductivity_over_relaxation_time_by_axis_1e18_per_ohm_m_s": {"a": {"300 K": [0.047, 0.47, 4.6, 41], "600 K": [0.045, 0.45, 4.5, 40], "900 K": [0.044, 0.44, 4.3, 40]}, "b": {"300 K": [0.03, 0.3, 2.7, null], "600 K": [0.024, 0.24, 2.2, null], "900 K": [0.019, 0.19, 1.8, null]}, "c": {"300 K": [0.015, 0.15, 1.7, 29], "600 K": [0.019, 0.19, 2.1, 29], "900 K": [0.023, 0.23, 2.4, 29]}}, "undoped_seebeck_coefficient_microvolt_per_K": {"900 K": -295}, "undoped_seebeck_coefficient_with_scattering_by_density_of_states_microvolt_per_K": {"900 K": -621}, "undoped_seebeck_coefficient_by_axis_microvolt_per_K": {"a": {"900 K": -394}, "b": {"900 K": -1148}, "c": {"900 K": 163}}, "undoped_conductivity_over_relaxation_time_1e18_per_ohm_m_s": {"900 K": 4e-05}, "undoped_conductivity_over_relaxation_time_by_axis_1e18_per_ohm_m_s": {"a": {"900 K": 5.9e-05}, "b": {"900 K": 1.8e-05}, "c": {"900 K": 4.5e-05}}, "undoped_carriers_of_each_sign_per_cm3": {"900 K": 880000000000000.0}, "fermi_level_above_the_conduction_band_bottom_eV": {"300 K": [-0.08, -0.02, 0.07, 0.31], "600 K": [-0.23, -0.1, 0.03, 0.31], "900 K": [-0.39, -0.21, -0.02, 0.31]}, "conductivity_mass_in_electron_masses": {"300 K": [0.92, 0.92, 0.94, 1.0], "600 K": [0.95, 0.95, 0.97, 1.1], "900 K": [0.98, 0.98, 0.99, 1.1]}, "seebeck_mass_in_electron_masses": {"300 K": [1.0, 1.0, 1.1, 0.97], "600 K": [1.1, 1.1, 1.1, 0.97], "900 K": [1.1, 1.1, 1.1, 0.94]}, "highest_power_factor_over_relaxation_time_1e10_W_per_m_K2_s": {"300 K": 5.2, "600 K": 15, "900 K": 23}, "doping_at_that_power_factor_per_cm3": {"300 K": 3e+20, "600 K": 3e+20, "900 K": 4e+20}, "seebeck_coefficient_at_that_power_factor_microvolt_per_K": {"300 K": -84, "600 K": -137, "900 K": -154}, "with_a_coefficient_of_at_least_100_microvolt_per_K": {"highest_power_factor_over_relaxation_time_1e10_W_per_m_K2_s": {"300 K": 5.1}, "doping_at_that_power_factor_per_cm3": {"300 K": 2e+20}, "seebeck_coefficient_at_that_power_factor_microvolt_per_K": {"300 K": -101}}, "gap_of_these_bands_eV": 1.94}, "ground_state": {"method": "r²SCAN", "program": "dft", "energy_above_hull_meV_per_atom": 0, "magnetic_order": "none"}, "notes_on_the_results": {"notes": ["The bands are r²SCAN's, corrected by a fit to HSE06's own levels at 36 k-points. Near the edges the fit misses a point that is left out of it by about 2 meV, on average.", "The bands have a gap of 1.94 eV, against a gap of 1.41 eV in r²SCAN with spin–orbit coupling. HSE06 places f bands only roughly, so these results would be unreliable if the narrow f bands of La lay near a band edge, which this calculation doesn't tell.", "The sums count the calculated bands' states within 1.2 eV of the band edges, with BoltzTraP2's limit on the Fermi function's argument (fd._FD_XMAX) set to 60. For the second set, our script finds the mean squared velocity at each energy in bins of 0.005 meV, on up to eight randomly shifted k-meshes.", "BoltzTraP2 interpolated the bands from 423 k-points that symmetry leaves distinct, and misses further points near the edges by about 1 meV. The crystal's lattice planes lie up to 15.7 Å apart, so each k-point near a band edge was put on a line of 16 across the zone, at right angles to those planes. As a check, the sums were repeated with lines of half as many, and with a Fourier series that is smoother from one line to the next, each time with other random shifts. That changes the given tables of Seebeck coefficients and conductivities by 5% or less, with a coefficient's size taken as at least 86 μV/K and at most 500. Any that it changes by over 5%, or doesn't give, is null, as is an axis's coefficient wherever its conductivity is. So is any mass or power factor that rests on one, or itself changes by over 10%, or whose best doping isn't settled.", "The undoped values hang on the gap, and the coefficient above all on the assumption that electrons and holes have the same relaxation time. At 900 K they hold only for a perfect crystal, since a real one's defects can outnumber so few carriers. At 300 and 600 K so few carriers cross the gap that they aren't given.", "The highest power factor is sought among the dopings of 10¹⁷ to 10²¹ per cm³ that give the coefficient the carriers' own sign, and leave the Fermi level within 0.5 eV of the gap. At 300 K its coefficient is under 100 μV/K in size, so the carriers' own conduction of heat would leave a poor thermoelectric."]}, "run_times": {"this_property": ["r²SCAN+SOC single point with band energies, 10 runs (18 atoms, 24 k-points): from 20 s (bands at 5 k-points) to 2.9 min (bands at 79 k-points) on 16 vCPUs, summing to 13 min.", "Gaussian-process model of a hybrid's correction to the bands, 3 runs: 1 to 2 s each on 4 vCPUs (AMD EPYC), summing to 5 s.", "HSE06+SOC single point with band energies, 3 runs (18 atoms, 12 k-points, light settings): from 2.3 min (bands at 9 k-points) to 2.7 min (bands at 12 k-points) on 32 vCPUs (AMD EPYC), summing to 7.6 min.", "BoltzTraP2, band interpolation and Boltzmann transport, 3 runs (18 atoms, 12 bands): from 6 s (231 irreducible k-points) to 13 s (423 irreducible k-points) on 4 vCPUs (AMD EPYC), summing to 32 s.", "Together these used 7.6 vCPU-hours."]}}